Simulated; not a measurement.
{"formula": "NaTlRuCl6", "space_group": "C2", "property": "effective masses", "method": {"name": "r²SCAN+rVV10 without spin–orbit coupling or phonons, as the bare bands' conductivity masses, averaged over each edge's carriers at 300 K", "program": "The DFT code and BoltzTraP2 26.3.1"}, "notes": ["A carrier's mass is the harmonic mean over directions.", "The distance to the next band is the least at one k-point, among the states within 0.1 eV of the edge.", "Spin–orbit coupling on its heavy atoms can change the masses markedly.", "The moments are held in their order, which a real crystal may have lost at 300 K. Another order, even of nearly the same energy, can halve or double a heavy mass.", "Values are capped at 50 mₑ. A heavier mass is only rough, and the interpolation's noise can make it far too light.", "The remaining notes are on the crystal's structure and ground state.", "Without a U, the gap in r²SCAN+rVV10 of a compound with moments on an open d shell can be several times too narrow.", "The magnetic orders were compared without spin–orbit coupling, which is strong on Ru, and can change which is lowest.", "r²SCAN+rVV10 can choose the wrong magnetic order, or give one to a crystal that really has none."], "caution": "Some of these results are doubtful; see the notes after them.", "structure": {"cell": {"a": 14.111, "b": 10.64, "c": 7.061, "beta": 115.31}, "sites": [["Na", "4c", 0.2303, 0, 0.1631], ["Tl", "2a", 0, 0.356, 0], ["Tl", "2b", 0, 0.7334, 0.5], ["Ru", "4c", 0.2402, 0.6348, 0.2906], ["Cl", "4c", 0.1193, 0.5963, 0.938], ["Cl", "4c", 0.1376, 0.5106, 0.409], ["Cl", "4c", 0.1392, 0.8081, 0.2804], ["Cl", "4c", 0.1429, 0.1633, 0.3614], ["Cl", "4c", 0.1603, 0.2636, 0.8244], ["Cl", "4c", 0.1648, 0.9619, 0.7349]], "relaxed_in": "r²SCAN+rVV10", "starting_structure": "a calculated one from the Alexandria database"}, "values": {"electron_mass_mₑ": 39, "electron_masses_by_direction_mₑ": {"at 2° from [10−1]": 22, "at 22° from the normal to the ab plane": "over 50", "along b": "over 50"}, "electron_density_of_states_mass_mₑ": 12, "effective_density_of_conduction_states_at_300_K_per_cm3": 1e+21, "distance_to_the_next_conduction_band_of_its_spin_eV": 0.02, "hole_mass_mₑ": 16, "hole_masses_by_direction_mₑ": {"at 9° from the normal to the bc plane": 9.1, "at 9° from c": 17, "along b": 48}, "hole_density_of_states_mass_mₑ": 10, "effective_density_of_valence_states_at_300_K_per_cm3": 8e+20, "distance_to_the_next_valence_band_of_its_spin_eV": 0.02}, "ground_state": {"method": "r²SCAN+rVV10", "program": "dft", "energy_above_hull_meV_per_atom": 60, "magnetic_order": "antiferromagnetic"}, "notes_on_the_results": {"notes": ["Electrons: 22.2 mₑ at 2° from [10−1], 58 at 22° from the normal to the ab plane and 70 along b, with a harmonic mean of 39.2. Their density-of-states mass, with all bands and valleys, is 11.9 mₑ. At the edge's own wavevector, the next band of its spin lies 0.09 eV higher. Among the states within 0.1 eV of the edge, that vertical distance falls to about 0.02 eV.", "The gap of these bands, 0.41 eV, is well under HSE06's, 1.62, so their edges may be other states than the real ones, or have other shapes.", "The magnetic cell is twice as large as the crystal's primitive cell. That folds the bands, so the next band can be the same one, brought from another wavevector.", "The remaining notes are on the crystal's structure and ground state.", "The crystal's relaxation began in space group P312 with 9 atoms in the primitive cell, and didn't keep that symmetry.", "The ground state's band edges weren't searched for again with spin–orbit coupling, so its gap with that may be too wide."], "on_the_method": {"known_error": "We have no test on magnets or on bands as narrow as its electrons' and holes', whose masses depend strongly on the functional, and whose real carriers often hop as small polarons."}}, "run_times": {"this_property": ["r²SCAN+rVV10 single point with band energies, 6 runs (36 atoms, 48 k-points, spin-polarised): from 1.8 min (bands at 20 k-points) to 9.1 min (bands at 160 k-points) on 16 vCPUs, summing to 30 min.", "BoltzTraP2, band interpolation and Boltzmann transport (36 atoms, 14 bands, 134 irreducible k-points): 3 s on 4 vCPUs (Intel Xeon).", "Together these used 8.0 vCPU-hours."]}}